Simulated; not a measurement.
{"formula": "Sc6IrAu5", "space_group": "Cmmm", "property": "optical response and colour of a metal", "method": {"name": "r²SCAN", "program": "dft", "known_error": "In our tests on 21 metals, its reflectance near 633 nm missed the measured one by 4 percentage points in the median, but by 19 to 28 in copper, TiN and AuAl₂, and in an earlier test by 38 in VN."}, "notes": ["The spectrum is that of independent particles, without local fields or spin–orbit coupling. The free electrons' damping isn't calculated, but taken as 0.1 eV. The transitions between bands are smeared by 0.1 eV, and their lifetimes, which would smooth peaks and dips, are left out.", "A reflectance is a flat surface's at normal incidence, and the colour is that of its mirror reflection in daylight. They and ε are means over polarisations. The film is free-standing and has that mean ε, and the sunlight is AM1.5G. The sphere is far smaller than the wavelength, and a value for a range is a mean over photon energy. The dip is the lowest clear local minimum from 390 to 750 nm, and its place is only rough.", "r²SCAN puts the filled d bands of Au too high, so any transitions from them begin too low, in a true metal by some tenths of an eV.", "The lowest plasmon is taken as the first energy at which ε₁ rises through zero with an ε₂ under 2, or under 5 if that zero is sharp. The strongest peak of energy loss can lie far higher. Over 8 eV ε₁ often grazes zero, so the plasmon can be many eV wide, and another zero could have counted. Its energy hasn't been tested against measurement."], "values": {"unscreened_plasma_energy_of_free_electrons_eV": 4.87, "least_unscreened_plasma_energy_over_polarisations_eV": 4.34, "polarisation_of_plasmon_and_onset": "along c", "lowest_plasmon_eV": 11.99, "interband_onset_eV": null, "reflectance_percent": {"450 nm": 26, "550 nm": 35, "633 nm": 52, "650 nm": 54}, "permittivity_at_633_nm": {"ε1": -3.9, "ε2": 6.5}, "dip_in_reflectance": {"wavelength_nm": 480, "reflectance_percent": 23}, "interband_ε2": {"0.5 eV": 63, "0.75 eV": 23, "1 eV": 13, "1.25 eV": 9.0, "1.5 eV": 7.6, "2 eV": 6.0, "3 eV": 7.4, "5 eV": 8.5}, "plasmonic_quality_−ε1/ε2_at_633_nm": 0.6, "colour_CIELAB": {"L*": 67, "a*": 14, "b*": 16, "C*": 21}, "sunlight_absorbed_by_an_opaque_piece_percent": 40, "daylight_through_a_10_nm_film_percent": 58, "width_of_hyperbolic_range_eV": 0.0, "absorption_of_a_small_sphere_in_water_um2_per_um3": {"400 to 700 nm": 26, "700 to 1350 nm": 7.9}, "mean_interband_ε2_from_800_to_2500_nm": 18}, "structure": {"cell": {"a": 4.758, "b": 14.256, "c": 6.692}, "sites": [["Sc", "4k", 0, 0, 0.2413], ["Sc", "8n", 0, 0.3378, 0.2445], ["Ir", "2b", 0.5, 0, 0], ["Au", "2c", 0.5, 0, 0.5], ["Au", "4i", 0, 0.1662, 0], ["Au", "4j", 0, 0.1678, 0.5]], "relaxed_in": "r²SCAN", "starting_structure": "a calculated one from the Alexandria database"}, "ground_state": {"method": "r²SCAN", "program": "dft", "energy_above_hull_meV_per_atom": 19, "magnetic_order": "none"}, "notes_on_the_results": {"notes": ["The free electrons' plasma energy is 4.87 eV (4.7 along a, 4.3 along b and 5.5 along c). The plasmon is given for light polarised along c, where the crystal conducts best. That polarisation's ε₁ first rises through zero at 2.30 eV, but with an ε₂ of 4.9 that is too damped to count as a plasmon. With such a loss a zero counts only if its width is under a fifth of its energy, and this one's width is 0.91 eV. The lowest zero that is sharp, or has little loss, is the plasmon at 11.99 eV.", "Up to 8 eV, the mean ε₂ of the transitions between bands has local peaks of 11 at 4.1 eV and 11 at 5.6 eV. For light polarised along c, the ε₂ of the transitions between bands is already over 1 at 0.3 eV, the lowest energy that is looked at, so no onset is given. A clear window, in which it stays under 1 just above the plasmon, is looked for only where the plasmon lies under 5 eV.", "At 633 nm, depending on the polarisation, it reflects 53% along a, 53% along b and 49% along c, a contrast of 4 points.", "Between 0.5 and 5 eV, a small sphere of it in water absorbs with its most prominent peak at 2.16 eV, where its cross-section for each volume is 38 μm² per μm³ and ε is −1.8 + 5.4i for the polarisation that absorbs most. By 5 eV that cross-section has risen further, to 47. The sphere's plasmon needs ε₁ near −3.5 and a small ε₂.", "From 5.68 eV to 5.76 eV, ε₁ is negative for one polarisation and positive for another. But to count as hyperbolic it has to be larger in size than ε₂ in both, and no such range is 0.05 eV wide. Within that stretch it comes nearest at 5.71 eV, where ε is 0.19 + 10i along a, −0.26 + 11i along b and 0.15 + 10i along c."]}, "run_times": {"this_property": ["r²SCAN single point with independent-particle optics (12 atoms, 270 k-points, 135-point k-mesh for the optics, 192 bands, k·p interpolation between the k-points): 3.3 min on 4 vCPUs (AMD EPYC)."]}}